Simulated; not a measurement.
{"formula": "Sr2PdScO6", "space_group": "P2_1/c", "property": "magnetic moments under pressure", "method": {"name": "r²SCAN, from cells of slightly less and more volume with the shape and atoms relaxed, at 0 K", "program": "dft", "known_error": "In our tests of r²SCAN on three strongly magnetic metals, the net moment's fall with pressure was within 12% of the measured one in two of them, but three times too small in YFe₂, and in 29 crystals whose d ln m/d ln V was 1 or more, another meta-GGA found no magnetic order in half, and typically differed by a factor of two in the rest."}, "notes": ["The remaining notes are on the crystal's structure and ground state.", "Without a U, r²SCAN can turn an insulating oxide or halide with moments into a metal.", "r²SCAN can give a metal moments that are too large, or that the real one lacks, and can choose the wrong order."], "caution": "Some of these results are doubtful; see the notes after them.", "structure": {"cell": {"a": 5.65, "b": 5.626, "c": 9.758, "beta": 125.28}, "sites": [["Sr", "4e", 0.2469, 0.0176, 0.7497], ["Pd", "2a", 0, 0, 0], ["Sc", "2d", 0.5, 0, 0.5], ["O", "4e", 0.1932, 0.2314, 0.4741], ["O", "4e", 0.2412, 0.7203, 0.4738], ["O", "4e", 0.294, 0.0049, 0.2439]], "relaxed_in": "r²SCAN", "starting_structure": "a calculated one from the Alexandria database"}, "values": {"log_moment_slope_with_log_volume": 0.14, "hydrostatic_bulk_modulus_GPa": 157}, "ground_state": {"method": "r²SCAN", "program": "dft", "energy_above_hull_meV_per_atom": 7, "magnetic_order": "ferromagnetic"}, "notes_on_the_results": {"notes": ["With 2% less and more volume (steps of 0.02 in ln V), and the shape and atoms relaxed, in the same magnetic order, the pressure changes by +3.27 and −2.99 GPa, which is a bulk modulus of 157 GPa. Each 1% of volume changes a by 0.30%, b by 0.36% and c by 0.32%, and the angles too.", "The integral of the spin density's size, which is 0.11 μB per atom, changes by −0.28% when squeezed and by +0.29% when stretched, so d ln m/d ln V is 0.14. The net moment doesn't change.", "Its elastic constants didn't settle whether the structure is mechanically stable, and these results are for it with its symmetry kept."]}, "run_times": {"this_property": ["r²SCAN relaxation in a fixed cell, 9 runs (20 atoms, 350 k-points, spin-polarised): from 47 s (2 steps) to 86 s (4 steps) on 16 vCPUs (AMD EPYC), summing to 9.2 min."]}}